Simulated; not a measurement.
{"formula": "C12H7CuN6O2", "space_group": "P2_1", "property": "magnetic ground state among collinear orders", "method": {"name": "r²SCAN+rVV10", "program": "dft", "known_error": "On insulators without a U in our tests, it told rightly whether a magnet has a net moment or is an antiferromagnet in 124 of 135, missed measured ordered moments by 0.4 μB on average, and gave an order to 9 of 22 that really have none. Its competing phases and elements may have used one too. Put on one zero, their energies agreed within 0.13 meV per atom in nine of ten, but about one magnetic run in fifty ended in another state."}, "notes": ["r²SCAN+rVV10 puts Cu's and Ag's filled d levels too high, so such a compound's gap is typically 0.6 to 1.1 eV too narrow, and can close."], "structure": {"cell": {"a": 5.244, "b": 15.206, "c": 8.202, "beta": 103.57}, "sites": [["Cu", "2a", 0.1311, -0.0056, 0.4134], ["C", "2a", 0.1018, 0.4549, 0.2091], ["C", "2a", 0.1059, 0.7249, 0.1614], ["C", "2a", 0.1967, 0.6463, 0.4986], ["C", "2a", 0.2885, 0.3536, 0.6865], ["C", "2a", 0.3352, 0.7484, 0.3035], ["C", "2a", 0.3557, 0.4638, 0.3215], ["C", "2a", 0.3573, 0.8257, 0.0626], ["C", "2a", 0.3678, 0.7104, 0.4617], ["C", "2a", 0.4051, 0.0494, 0.1366], ["C", "2a", 0.4211, 0.2337, 0.4044], ["C", "2a", 0.426, 0.584, 0.9627], ["C", "2a", 0.4825, 0.8095, 0.2395], ["O", "2a", 0.0651, 0.1713, 0.8359], ["O", "2a", 0.4308, 0.8726, 0.9625], ["N", "2a", 0.0682, 0.592, 0.5384], ["N", "2a", 0.0986, 0.3946, 0.6388], ["N", "2a", 0.1293, 0.7745, 0.0263], ["N", "2a", 0.2493, 0.2521, 0.2927], ["N", "2a", 0.2727, 0.0235, 0.2199], ["N", "2a", 0.4408, 0.9726, 0.589], ["H", "2a", -0.0218, 0.4115, 0.2635], ["H", "2a", 0.0083, 0.5195, 0.188], ["H", "2a", 0.0028, 0.7694, 0.9104], ["H", "2a", 0.1257, 0.4273, 0.0908], ["H", "2a", 0.2268, 0.5592, 0.9152], ["H", "2a", 0.4264, 0.6556, 0.9532], ["H", "2a", 0.5, 0.0655, 0.9062]], "relaxed_in": "r²SCAN+rVV10", "starting_structure": "a measured one from the Crystallography Open Database"}, "values": {"magnetic_order": "none", "kind_of_order_is_decided_in_this_method": true, "net_moment_μB_per_formula_unit": 0.0}, "ground_state": {"method": "r²SCAN+rVV10", "program": "dft", "energy_above_hull_meV_per_atom": 294}, "notes_on_the_results": {"notes": ["Its volume ends 7% smaller than in the measured structure from which it began. The calculation leaves out thermal and zero-point expansion.", "No moments survive from a start with parallel spins."]}}